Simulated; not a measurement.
{"formula": "Ca2CoF6", "space_group": "P2_1/c", "property": "lattice thermal conductivity", "of": {"temperature_K": 300}, "method": {"name": "the phonons' Boltzmann equation with three-phonon, four-phonon and isotope scattering but none by spins, and wave-like tunnelling between branches, on forces from r²SCAN+U", "program": "The DFT code, phono3py 4.13 and FourPhonon 1.3, with our own scripts for the force constants", "known_error": "In our test of r²SCAN near 300 K on 44 crystals that are bonded in three dimensions, it lay typically 13% above single crystals' measured values and 50% above polycrystals', and one in ten was off by a factor of 2. None of those was a metal or a magnet, or held hydrogen."}, "notes": ["The crystal is taken as perfectly ordered, and any mixing of its elements on one kind of site, as in a solid solution, would usually lower the conductivity, and greatly if their masses differ widely.", "The conductivity is a mean over directions, for the perfect lattice as it is at 0 K, whether or not that survives to this temperature.", "The force constants were fitted to the forces in 78 randomly displaced supercells, with Born charges found by perturbation theory with PBEsol+U, on the crystal as relaxed in that, with a U of 3.32 eV on Co.", "The forces are those of the ferromagnetic state that was calculated, at 0 K. Heat that the spins carry is left out, and so is their scattering of phonons. That scattering would lower the lattice's part, above all where the spins are disordered. In our test at 300 K, MnF₂, MnO and MnTe, and NiO and Fe₂O₃ with a U, came out at 0.7 to 1.4 times their measured conductivities, but Cr₂O₃ at 3.4 times.", "The strongest bonds set the cubic forces' share, which says little of a loosely held atom.", "The carriers' medians are weighted by the heat that each mode carries, and that of the free path needn't be the product of the other two. These medians follow whichever modes still carry the heat, so more scattering can raise them.", "Branches are counted from the lowest at each wavevector.", "The phonons' mesh has 405 wavevectors, and a listed mode's share of the heat is that of all its equivalent wavevectors together. The modes nearest Γ also stand for the longer waves that the mesh misses, so their shares, and those of the lowest frequencies, depend on the mesh.", "Tunnelling between branches is in the conductivity, and is left out of the shares of the heat and of the medians.", "An element's sites are numbered in the order in which the structure lists them.", "The heat capacity and the diffusivity too are the vibrations' alone.", "Wavevectors q are in the reciprocal axes of the conventional cell.", "The remaining notes are on the crystal's structure and ground state.", "In our tests on five chlorides and bromides, the gap in r²SCAN with a U was up to 1.5 eV too narrow. We have tested no fluoride, whose gap may be several eV too narrow.", "r²SCAN+U can choose the wrong magnetic order, or give one to a crystal that really has none."], "caution": "The crystal's structure or ground state is in some doubt; see the notes after the results.", "structure": {"cell": {"a": 5.475, "b": 5.779, "c": 8.929, "beta": 118.87}, "sites": [["Ca", "4e", 0.3101, 0.0899, 0.7668], ["Co", "2a", 0, 0, 0], ["F", "4e", 0.0595, 0.085, 0.231], ["F", "4e", 0.2628, 0.7192, 0.0972], ["F", "4e", 0.3577, 0.1741, 0.056]], "relaxed_in": "r²SCAN+U (U = 2.3 eV on Co)", "starting_structure": "a calculated one from the Alexandria database"}, "values": {"conductivity_W_per_m_K": 2.4, "conductivity_by_axis_W_per_m_K": {"a": 2.6, "b": 2.6, "c": 1.9}, "principal_conductivities_W_per_m_K": [1.8, 2.6, 2.6], "isotopically_pure_conductivity_W_per_m_K": 2.4, "conductivity_in_100_nm_grains_W_per_m_K": 2.0, "conductivity_by_axis_within_one_100_nm_grain_W_per_m_K": {"a": 2.2, "b": 2.2, "c": 1.6}, "frequency_below_which_heat_is_carried_in_100_nm_grains_cm-1": {"50%": 64, "90%": 266}, "percent_of_heat_by_the_lowest_three_branches_in_100_nm_grains": 62, "lattice_thermal_diffusivity_mm2_per_s": 0.9, "isochoric_heat_capacity_MJ_per_m3_K": 2.62, "heat_carriers": {"median_free_path_nm": 11, "median_speed_km_per_s": 2.5, "median_lifetime_ps": 3.9, "percent_of_heat_capacity_that_carries_half_the_heat": 0.94}, "frequency_below_which_heat_is_carried_cm-1": {"50%": 53, "90%": 239}, "percent_of_heat_by_frequency_cm-1": {"0 to 50": 45, "50 to 100": 29, "100 to 150": 8, "150 to 200": 6, "200 to 250": 3, "250 to 300": 3, "300 to 350": 2, "over 350": 4}, "percent_of_heat_by_branch": {"1": 22, "2": 25, "3": 21, "4": 3, "5": 2, "6": 1, "7 to 54": 25}, "modes_that_carry_the_most_heat": [{"branch": 3, "at": "q = (0, 1/9, 0)", "equivalent_wavevectors": 2, "frequency_cm-1": 33, "speed_km_per_s": 5.1, "lifetime_ps": 21, "percent_of_heat": 3.9}, {"branch": 3, "at": "q = (1/9, 0, 0)", "equivalent_wavevectors": 2, "frequency_cm-1": 31, "speed_km_per_s": 4.3, "lifetime_ps": 14, "percent_of_heat": 2.3}, {"branch": 2, "at": "q = (1/9, 1/9, −1/5)", "equivalent_wavevectors": 4, "frequency_cm-1": 29, "speed_km_per_s": 3.0, "lifetime_ps": 17, "percent_of_heat": 2.2}, {"branch": 2, "at": "q = (1/9, 0, 0)", "equivalent_wavevectors": 2, "frequency_cm-1": 27, "speed_km_per_s": 3.4, "lifetime_ps": 22, "percent_of_heat": 2.1}, {"branch": 3, "at": "q = (1/9, 1/9, 0)", "equivalent_wavevectors": 4, "frequency_cm-1": 52, "speed_km_per_s": 4.9, "lifetime_ps": 6.4, "percent_of_heat": 2.1}, {"branch": 2, "at": "q = (0, 1/9, 0)", "equivalent_wavevectors": 2, "frequency_cm-1": 22, "speed_km_per_s": 3.3, "lifetime_ps": 26, "percent_of_heat": 2.0}, {"branch": 1, "at": "q = (1/9, 0, 0)", "equivalent_wavevectors": 2, "frequency_cm-1": 21, "speed_km_per_s": 2.9, "lifetime_ps": 27, "percent_of_heat": 2.0}, {"branch": 2, "at": "q = (1/9, 1/9, 0)", "equivalent_wavevectors": 4, "frequency_cm-1": 29, "speed_km_per_s": 2.8, "lifetime_ps": 17, "percent_of_heat": 1.9}], "heat_capacity_weighted_anharmonic_linewidth_percent_of_frequency": 3.9, "cubic_forces_at_classical_thermal_displacements_percent_of_harmonic": 24, "four_phonon_percent_of_heat_carrying_phonons_scattering": 9, "tunnelling_percent_of_conductivity": 23}, "ground_state": {"method": "r²SCAN+U", "program": "dft", "energy_above_hull_meV_per_atom": 81, "magnetic_order": "ferromagnetic", "kind_of_order_is_decided_in_this_method": false}, "notes_on_the_results": {"notes": ["The direction of the lowest principal value lies 13° from the normal to a and b.", "The conductivity would be 8% higher without four-phonon scattering, and unchanged in the relaxation-time approximation.", "Our own correction for the longest sound waves, which phono3py's mesh samples poorly, gives 11% of the conductivity.", "The grains' walls are taken to scatter every phonon. The conductivity in grains includes 0.55 W/(m K) of tunnelling, which was calculated again with the walls' scattering added to the modes' widths. The values by axis within one grain include tunnelling.", "Tunnelling isn't calculated again for the mean values without four-phonon scattering and with one isotope of each element, but is held at 0.55 W/(m K).", "By the fitted force constants, the lowest optical mode at Γ is 96 cm⁻¹, with 44% of its kinetic energy on F (17% on F3 and 16% on F2), 30% on Co and 26% on Ca; and the lowest mode of the waves that double the cell, at q = (0, 0, 1/2), is 51 cm⁻¹, with 49% of its kinetic energy on F (19% on F1 and 19% on F2), 28% on Ca and 23% on Co. A mode can be low because its atoms are heavy, so these shares needn't show which atom is held most loosely.", "A separate calculation of its harmonic spectrum, by frozen waves, found no imaginary mode at its own wavevectors.", "The remaining notes are on the crystal's structure and ground state.", "The magnetic order is undecided, since the lowest states are too close to rank with confidence."]}, "run_times": {"this_property": ["Drawing of randomly displaced supercells: 2 s on 4 vCPUs (AMD EPYC).", "r²SCAN+U single point, 82 runs (spin-polarised): from 14 s (90 atoms, 2 k-points) to 3.9 min (90 atoms, 6 k-points) on 16 vCPUs, summing to 84 min.", "PBEsol+U single point, 4 runs (18 atoms, spin-polarised): from 13 s (24 k-points, light settings) to 23 s (36 k-points) on 4 vCPUs (Intel Xeon), summing to 72 s.", "PBEsol+U single point (18 atoms, 168 k-points, spin-polarised): 27 s on 16 vCPUs (Intel Xeon).", "PBEsol+U search for the lowest filling of the orbitals, 2 runs (18 atoms, 12 k-points, spin-polarised, light settings): 19 s to 1.9 min each on 4 vCPUs (Intel Xeon).", "PBEsol+U relaxation (18 atoms, 36 k-points, spin-polarised, 6 steps): 17 s on 16 vCPUs (Intel Xeon).", "PBEsol+U single point with band energies, 2 runs (18 atoms, 168 k-points, spin-polarised): 26 s (bands at 17 k-points) and 35 s (bands at 92 k-points) on 16 vCPUs (Intel Xeon).", "PBEsol+U DFPT permittivity and Born charges with their ground state (18 atoms, 36 k-points, further k-points of its own for the field's response, spin-polarised): 50 s on 16 vCPUs (AMD EPYC).", "phono3py and FourPhonon, phonon Boltzmann transport with three-phonon scattering and randomly sampled four-phonon processes, after a fit of force constants to given forces (18 atoms, 405 three-phonon q-points): 5.8 min on 16 vCPUs (AMD EPYC).", "Together these used 25 vCPU-hours."]}}